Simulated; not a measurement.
{"formula": "Sr3WO5Cl2", "space_group": "Cmcm", "property": "electric field gradients and quadrupole couplings", "method": {"name": "r²SCAN", "program": "dft", "known_error": "In our tests on 74 crystals, 83 quadrupole couplings of various elements lay typically 10% from the measured ones, and within 25% four times in five, though small ones can be far off."}, "notes": ["The gradients are for atoms at rest. Vzz is the tensor's principal value of largest size. A coupling is the size of eQVzz/h, for the isotope's tabulated quadrupole moment Q (Stone, IAEA, INDC(NDS)-0833, 2021). A site's number counts its element's sites in the structure's order.", "Spin–orbit coupling is left out, which can move the gradients at and beside W. In our tests it moved some heavy elements' by next to nothing, and Bi's in Bi₂Se₃ by over half.", "We haven't compared a gradient at W with measurement, so the known error doesn't cover it.", "The remaining notes are on the crystal's structure and ground state.", "In a wide-gap oxide of Ti, V, Nb, Ta, Mo or W, the gap in r²SCAN is typically 0 to 15% below the measured edge of absorption, by our tests."], "caution": "Some of these results are doubtful; see the notes after them.", "values": {"sites": {"Sr1": {"Vzz_1e21_V_per_m2": -3.34, "asymmetry": 0.15, "isotope": "87Sr", "quadrupole_coupling_size_MHz": 24.6, "highest_NQR_line_MHz": 4.1}, "Sr2": {"Vzz_1e21_V_per_m2": 4.77, "asymmetry": 0.59, "isotope": "87Sr", "quadrupole_coupling_size_MHz": 35.2, "highest_NQR_line_MHz": 5.7}, "W": {"Vzz_1e21_V_per_m2": 39.5, "asymmetry": 0.03}, "O1": {"Vzz_1e21_V_per_m2": 1.22, "asymmetry": 0.35, "isotope": "17O", "quadrupole_coupling_size_MHz": 0.755, "highest_NQR_line_MHz": 0.221}, "O2": {"Vzz_1e21_V_per_m2": 2.81, "asymmetry": 0.56, "isotope": "17O", "quadrupole_coupling_size_MHz": 1.74, "highest_NQR_line_MHz": 0.495}, "Cl1": {"Vzz_1e21_V_per_m2": 4.61, "asymmetry": 0.84, "Vzz_axis": "along a", "isotope": "35Cl", "quadrupole_coupling_size_MHz": 9.1, "highest_NQR_line_MHz": 5.05}, "Cl2": {"Vzz_1e21_V_per_m2": -3.23, "asymmetry": 0.64, "Vzz_axis": "along a", "isotope": "35Cl", "quadrupole_coupling_size_MHz": 6.37, "highest_NQR_line_MHz": 3.39}}}, "structure": {"cell": {"a": 5.631, "b": 12.945, "c": 11.17}, "sites": [["Sr", "4c", 0, 0.0924, 0.25], ["Sr", "8f", 0, 0.3429, 0.0412], ["W", "4c", 0, 0.755, 0.25], ["O", "4c", 0, 0.8892, 0.25], ["O", "16h", 0.2299, 0.2829, 0.6336], ["Cl", "4a", 0, 0, 0], ["Cl", "4c", 0, 0.4979, 0.25]], "relaxed_in": "r²SCAN", "starting_structure": "a guess, made by putting other elements into another crystal's structure, and relaxing or resizing it with learned potentials"}, "ground_state": {"method": "r²SCAN", "program": "dft", "energy_above_hull_meV_per_atom": 0, "magnetic_order": "none"}, "notes_on_the_results": {"notes": ["By Löwdin's projections, Cl1's p orbital along the axis of Vzz holds 1.81 electrons, and the two across it 1.85 each on average; Cl2's p orbital along the axis of Vzz holds 1.84 electrons, and the two across it 1.82 each on average. These counts move charge from anions to cations, so they compare only between sites with like neighbours, and to about 0.03 electron. In our tests an imbalance of under 0.2 electron followed the gradient poorly.", "Where the asymmetry is near 1, Vzz's sign and axis say little."]}, "run_times": {"this_property": ["r²SCAN single point with electric field gradients (22 atoms, 120 k-points): 16 s on 16 vCPUs (Intel Xeon).", "r²SCAN single point (22 atoms, 120 k-points): 22 s on 16 vCPUs (Intel Xeon).", "Together these used 10 vCPU-minutes."]}}